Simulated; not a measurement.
{"formula": "SrNiGe", "space_group": "C2/m", "property": "Bader charges", "method": {"name": "r²SCAN, with Bader's analysis of the density", "program": "our DFT code", "known_error": "In our tests on over 100 crystals, our DFT code's and VASP's mean charges of an element differed by 0.01 e in the median, and by about 0.3 e at most, in perchlorates, where our DFT code's match a calculation with all the electrons."}, "notes": ["A Bader charge is not an oxidation state: in a salt it's usually smaller, and in an alloy it also counts how the atoms share the space.", "Our own script averages the atoms' charges, and gives any maximum of the density on a bond between two like atoms of a non-metal or metalloid to those atoms.", "Electrons between the atoms, as in an electride, count as an atom's unless the density has a maximum there."], "structure": {"cell": {"a": 11.815, "b": 4.148, "c": 5.706, "beta": 104.07}, "sites": [["Sr", "4i", 0.1063, 0, 0.3071], ["Ni", "4i", 0.206, 0, 0.8781], ["Ge", "4i", 0.3773, 0, 0.1896]], "relaxed_in": "r²SCAN", "starting_structure": "a calculated one from the Alexandria database"}, "values": {"mean_charges_e": {"Sr": 1.37, "Ni": -0.54, "Ge": -0.82}, "mean_basin_volumes_Å3": {"Sr": 20.5, "Ni": 18.4, "Ge": 29.0}}, "ground_state": {"method": "r²SCAN", "program": "our DFT code", "energy_above_hull_meV_per_atom": 5, "magnetic_order": "none"}, "notes_on_the_results": {"notes": ["The remaining notes are on the crystal's structure and ground state.", "The crystal lies 5 meV per atom above another structure of this formula, one built by analogy with a form of SrPtGe, in space group P2_13."]}, "run_times": {"this_property": ["Our DFT code, r²SCAN single point with Bader charges (6 atoms, 720 k-points): 45 s on 4 vCPUs (AMD EPYC)."]}}